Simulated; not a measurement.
{"series": "recombinative desorption, as the strain changes (reaction: H* + H* → H₂(g); crystal: Ge; face: (001)-2×1; cover of the other sites: H; with both atoms from the first of two neighbouring top atoms that aren't dimerised (GeH–H and GeH–H))", "what_changes": "the strain", "about": "These values are gathered from the members' own records, and the series may have further members that aren't given here. A pair of members is compared in the methods that have both. The methods disagree on it if two put it in opposite orders, each by more than any stated margin, and it's otherwise too close to tell if one is within that margin. Signs are counted likewise. A percentage is null where the mean size is within the margin. Agreement between methods doesn't show that they're right.", "quantities": [{"quantity": "the barrier from the lowest earlier minimum on the surface to the saddle, in eV", "methods_and_checks": ["Plane-wave PAW DFT on slabs in the DFT code, with no zero-point terms. A learned potential proposed the structures, r²SCAN+rVV10 converged them, and any other method is a single point on those. This sort of step missed our check against measurements. Against 6 measured barriers to the desorption of H₂ from Si, Ge and diamond, and of HCl and HBr from Ge, with zero-point terms added and the lowest of our mechanisms for each, r²SCAN+rVV10 was off by 0.33 eV on average (15% of their mean size), and too high in 4. On the same structures the error was 0.34 eV (15%) in HSE06-D3(BJ), 0.43 eV (19%) in rev-vdW-DF2, 0.49 eV (21%) in RPBE. Of 8 differences over 0.3 eV between those cases, r²SCAN+rVV10 had the right sign in 8, and was off by 0.63 eV (39%) on average. Most of the references rest on desorption peaks with an assumed prefactor, and are uncertain by about 15%. The largest misses, on diamond, are each for one mechanism. RPBE has no dispersion term, so can put a state that dispersion binds, as it does a large adsorbed molecule, far too high. The methods' agreement is therefore also counted without it. A value “on a cluster” is a hybrid's on the slab, corrected to the named method on a cluster that is cut from it, and so isn't independent of that hybrid's."], "members": [{"member": "strained by −3.0% in its plane", "note": "Its own record lists a doubt.", "r²SCAN+rVV10": 1.66, "CCSD(T) on a cluster": 1.83, "HSE06-D3(BJ)": 1.73, "rev-vdW-DF2": 1.49, "RPBE": 1.54, "ωB97M-V": 1.83}, {"member": "strained by −1.5% in its plane", "note": "Its own record lists a doubt.", "r²SCAN+rVV10": 1.66, "CCSD(T) on a cluster": 1.83, "HSE06-D3(BJ)": 1.73, "rev-vdW-DF2": 1.49, "RPBE": 1.55, "ωB97M-V": 1.83}, {"member": "none", "note": "Its own record lists a doubt.", "r²SCAN+rVV10": 1.66, "CCSD(T) on a cluster": 1.83, "HSE06-D3(BJ)": 1.73, "rev-vdW-DF2": 1.5, "RPBE": 1.56, "ωB97M-V": 1.83}, {"member": "strained by +1.5% in its plane", "note": "Its own record lists a doubt.", "r²SCAN+rVV10": 1.66, "CCSD(T) on a cluster": 1.83, "HSE06-D3(BJ)": 1.73, "rev-vdW-DF2": 1.5, "RPBE": 1.56, "ωB97M-V": 1.83}], "agreement": {"margin": 0.03, "all methods but CCSD(T) on a cluster and RPBE": {"on_each_member's_sign": {"agree": 4, "disagree": 0}, "on_each_pair's_order": {"agree": 0, "disagree": 0, "too_close_to_tell": 6}}, "all methods": {"on_each_member's_sign": {"agree": 4, "disagree": 0}, "on_each_pair's_order": {"agree": 0, "disagree": 0, "too_close_to_tell": 6}}, "HSE06-D3(BJ) against r²SCAN+rVV10": {"on_each_member's_sign": {"agree": 4, "disagree": 0}, "on_each_pair's_order": {"agree": 0, "disagree": 0, "too_close_to_tell": 6}, "mean_difference": 0.07, "mean_absolute_difference_as_percent_of_the_mean_size": 4.2, "mean_absolute_difference_in_changes_between_members_as_percent_of_their_mean_size": null}, "rev-vdW-DF2 against r²SCAN+rVV10": {"on_each_member's_sign": {"agree": 4, "disagree": 0}, "on_each_pair's_order": {"agree": 0, "disagree": 0, "too_close_to_tell": 6}, "mean_difference": -0.165, "mean_absolute_difference_as_percent_of_the_mean_size": 9.9, "mean_absolute_difference_in_changes_between_members_as_percent_of_their_mean_size": null}, "ωB97M-V against r²SCAN+rVV10": {"on_each_member's_sign": {"agree": 4, "disagree": 0}, "on_each_pair's_order": {"agree": 0, "disagree": 0, "too_close_to_tell": 6}, "mean_difference": 0.17, "mean_absolute_difference_as_percent_of_the_mean_size": 10.2, "mean_absolute_difference_in_changes_between_members_as_percent_of_their_mean_size": null}, "CCSD(T) on a cluster against r²SCAN+rVV10": {"on_each_member's_sign": {"agree": 4, "disagree": 0}, "on_each_pair's_order": {"agree": 0, "disagree": 0, "too_close_to_tell": 6}, "mean_difference": 0.17, "mean_absolute_difference_as_percent_of_the_mean_size": 10.2, "mean_absolute_difference_in_changes_between_members_as_percent_of_their_mean_size": null}, "RPBE against r²SCAN+rVV10": {"on_each_member's_sign": {"agree": 4, "disagree": 0}, "on_each_pair's_order": {"agree": 0, "disagree": 0, "too_close_to_tell": 6}, "mean_difference": -0.107, "mean_absolute_difference_as_percent_of_the_mean_size": 6.5, "mean_absolute_difference_in_changes_between_members_as_percent_of_their_mean_size": null}}}, {"quantity": "the largest rise on the whole way from the reactants to the products, any desorption included, in eV", "methods_and_checks": ["Plane-wave PAW DFT on slabs in the DFT code, with no zero-point terms. A learned potential proposed the structures, r²SCAN+rVV10 converged them, and any other method is a single point on those. This sort of step missed our check against measurements. Against 6 measured barriers to the desorption of H₂ from Si, Ge and diamond, and of HCl and HBr from Ge, with zero-point terms added and the lowest of our mechanisms for each, r²SCAN+rVV10 was off by 0.33 eV on average (15% of their mean size), and too high in 4. On the same structures the error was 0.34 eV (15%) in HSE06-D3(BJ), 0.43 eV (19%) in rev-vdW-DF2, 0.49 eV (21%) in RPBE. Of 8 differences over 0.3 eV between those cases, r²SCAN+rVV10 had the right sign in 8, and was off by 0.63 eV (39%) on average. Most of the references rest on desorption peaks with an assumed prefactor, and are uncertain by about 15%. The largest misses, on diamond, are each for one mechanism. RPBE has no dispersion term, so can put a state that dispersion binds, as it does a large adsorbed molecule, far too high. The methods' agreement is therefore also counted without it. A value “on a cluster” is a hybrid's on the slab, corrected to the named method on a cluster that is cut from it, and so isn't independent of that hybrid's."], "members": [{"member": "strained by −3.0% in its plane", "note": "Its own record lists a doubt.", "r²SCAN+rVV10": 1.66, "CCSD(T) on a cluster": 1.83, "HSE06-D3(BJ)": 1.73, "rev-vdW-DF2": 1.49, "RPBE": 1.54, "ωB97M-V": 1.83}, {"member": "strained by −1.5% in its plane", "note": "Its own record lists a doubt.", "r²SCAN+rVV10": 1.66, "CCSD(T) on a cluster": 1.83, "HSE06-D3(BJ)": 1.73, "rev-vdW-DF2": 1.49, "RPBE": 1.55, "ωB97M-V": 1.83}, {"member": "none", "note": "Its own record lists a doubt.", "r²SCAN+rVV10": 1.66, "CCSD(T) on a cluster": 1.83, "HSE06-D3(BJ)": 1.73, "rev-vdW-DF2": 1.5, "RPBE": 1.56, "ωB97M-V": 1.83}, {"member": "strained by +1.5% in its plane", "note": "Its own record lists a doubt.", "r²SCAN+rVV10": 1.66, "CCSD(T) on a cluster": 1.83, "HSE06-D3(BJ)": 1.73, "rev-vdW-DF2": 1.5, "RPBE": 1.56, "ωB97M-V": 1.83}], "agreement": {"margin": 0.03, "all methods but CCSD(T) on a cluster and RPBE": {"on_each_member's_sign": {"agree": 4, "disagree": 0}, "on_each_pair's_order": {"agree": 0, "disagree": 0, "too_close_to_tell": 6}}, "all methods": {"on_each_member's_sign": {"agree": 4, "disagree": 0}, "on_each_pair's_order": {"agree": 0, "disagree": 0, "too_close_to_tell": 6}}, "HSE06-D3(BJ) against r²SCAN+rVV10": {"on_each_member's_sign": {"agree": 4, "disagree": 0}, "on_each_pair's_order": {"agree": 0, "disagree": 0, "too_close_to_tell": 6}, "mean_difference": 0.07, "mean_absolute_difference_as_percent_of_the_mean_size": 4.2, "mean_absolute_difference_in_changes_between_members_as_percent_of_their_mean_size": null}, "rev-vdW-DF2 against r²SCAN+rVV10": {"on_each_member's_sign": {"agree": 4, "disagree": 0}, "on_each_pair's_order": {"agree": 0, "disagree": 0, "too_close_to_tell": 6}, "mean_difference": -0.165, "mean_absolute_difference_as_percent_of_the_mean_size": 9.9, "mean_absolute_difference_in_changes_between_members_as_percent_of_their_mean_size": null}, "ωB97M-V against r²SCAN+rVV10": {"on_each_member's_sign": {"agree": 4, "disagree": 0}, "on_each_pair's_order": {"agree": 0, "disagree": 0, "too_close_to_tell": 6}, "mean_difference": 0.17, "mean_absolute_difference_as_percent_of_the_mean_size": 10.2, "mean_absolute_difference_in_changes_between_members_as_percent_of_their_mean_size": null}, "CCSD(T) on a cluster against r²SCAN+rVV10": {"on_each_member's_sign": {"agree": 4, "disagree": 0}, "on_each_pair's_order": {"agree": 0, "disagree": 0, "too_close_to_tell": 6}, "mean_difference": 0.17, "mean_absolute_difference_as_percent_of_the_mean_size": 10.2, "mean_absolute_difference_in_changes_between_members_as_percent_of_their_mean_size": null}, "RPBE against r²SCAN+rVV10": {"on_each_member's_sign": {"agree": 4, "disagree": 0}, "on_each_pair's_order": {"agree": 0, "disagree": 0, "too_close_to_tell": 6}, "mean_difference": -0.107, "mean_absolute_difference_as_percent_of_the_mean_size": 6.5, "mean_absolute_difference_in_changes_between_members_as_percent_of_their_mean_size": null}}}, {"quantity": "the reaction energy, in eV", "methods_and_checks": ["Plane-wave PAW DFT on slabs in the DFT code, with no zero-point terms. A learned potential proposed the structures, r²SCAN+rVV10 converged them, and any other method is a single point on those. This sort of step missed our check against measurements. Against 6 measured barriers to the desorption of H₂ from Si, Ge and diamond, and of HCl and HBr from Ge, with zero-point terms added and the lowest of our mechanisms for each, r²SCAN+rVV10 was off by 0.33 eV on average (15% of their mean size), and too high in 4. On the same structures the error was 0.34 eV (15%) in HSE06-D3(BJ), 0.43 eV (19%) in rev-vdW-DF2, 0.49 eV (21%) in RPBE. Of 8 differences over 0.3 eV between those cases, r²SCAN+rVV10 had the right sign in 8, and was off by 0.63 eV (39%) on average. Most of the references rest on desorption peaks with an assumed prefactor, and are uncertain by about 15%. The largest misses, on diamond, are each for one mechanism. RPBE has no dispersion term, so can put a state that dispersion binds, as it does a large adsorbed molecule, far too high. The methods' agreement is therefore also counted without it. A value “on a cluster” is a hybrid's on the slab, corrected to the named method on a cluster that is cut from it, and so isn't independent of that hybrid's."], "members": [{"member": "strained by −3.0% in its plane", "note": "Its own record lists a doubt.", "r²SCAN+rVV10": 0.85, "CCSD(T) on a cluster": 1.09, "HSE06-D3(BJ)": 0.89, "rev-vdW-DF2": 0.51, "RPBE": 0.35, "ωB97M-V": 1.05}, {"member": "strained by −1.5% in its plane", "note": "Its own record lists a doubt.", "r²SCAN+rVV10": 0.88, "CCSD(T) on a cluster": 1.12, "HSE06-D3(BJ)": 0.92, "rev-vdW-DF2": 0.54, "RPBE": 0.4, "ωB97M-V": 1.09}, {"member": "none", "note": "Its own record lists a doubt.", "r²SCAN+rVV10": 0.91, "CCSD(T) on a cluster": 1.14, "HSE06-D3(BJ)": 0.95, "rev-vdW-DF2": 0.57, "RPBE": 0.43, "ωB97M-V": 1.11}, {"member": "strained by +1.5% in its plane", "note": "Its own record lists a doubt.", "r²SCAN+rVV10": 0.93, "CCSD(T) on a cluster": 1.16, "HSE06-D3(BJ)": 0.96, "rev-vdW-DF2": 0.59, "RPBE": 0.46, "ωB97M-V": 1.13}], "agreement": {"margin": 0.03, "all methods but CCSD(T) on a cluster and RPBE": {"on_each_member's_sign": {"agree": 4, "disagree": 0}, "on_each_pair's_order": {"agree": 3, "disagree": 0, "too_close_to_tell": 3}}, "all methods": {"on_each_member's_sign": {"agree": 4, "disagree": 0}, "on_each_pair's_order": {"agree": 3, "disagree": 0, "too_close_to_tell": 3}}, "HSE06-D3(BJ) against r²SCAN+rVV10": {"on_each_member's_sign": {"agree": 4, "disagree": 0}, "on_each_pair's_order": {"agree": 3, "disagree": 0, "too_close_to_tell": 3}, "mean_difference": 0.0375, "mean_absolute_difference_as_percent_of_the_mean_size": 4.2, "mean_absolute_difference_in_changes_between_members_as_percent_of_their_mean_size": 11.1}, "rev-vdW-DF2 against r²SCAN+rVV10": {"on_each_member's_sign": {"agree": 4, "disagree": 0}, "on_each_pair's_order": {"agree": 3, "disagree": 0, "too_close_to_tell": 3}, "mean_difference": -0.34, "mean_absolute_difference_as_percent_of_the_mean_size": 38.1, "mean_absolute_difference_in_changes_between_members_as_percent_of_their_mean_size": 0.0}, "ωB97M-V against r²SCAN+rVV10": {"on_each_member's_sign": {"agree": 4, "disagree": 0}, "on_each_pair's_order": {"agree": 3, "disagree": 0, "too_close_to_tell": 3}, "mean_difference": 0.203, "mean_absolute_difference_as_percent_of_the_mean_size": 22.7, "mean_absolute_difference_in_changes_between_members_as_percent_of_their_mean_size": 11.1}, "CCSD(T) on a cluster against r²SCAN+rVV10": {"on_each_member's_sign": {"agree": 4, "disagree": 0}, "on_each_pair's_order": {"agree": 3, "disagree": 0, "too_close_to_tell": 3}, "mean_difference": 0.235, "mean_absolute_difference_as_percent_of_the_mean_size": 26.3, "mean_absolute_difference_in_changes_between_members_as_percent_of_their_mean_size": 14.8}, "RPBE against r²SCAN+rVV10": {"on_each_member's_sign": {"agree": 4, "disagree": 0}, "on_each_pair's_order": {"agree": 3, "disagree": 0, "too_close_to_tell": 3}, "mean_difference": -0.483, "mean_absolute_difference_as_percent_of_the_mean_size": 54.1, "mean_absolute_difference_in_changes_between_members_as_percent_of_their_mean_size": 33.3}}}]}